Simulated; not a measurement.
{"formula": "Y6RuO12", "space_group": "R-3", "property": "relaxed structure and formation energy", "method": {"name": "r²SCAN", "program": "dft", "known_error": "On oxides and halides in our tests, it missed measured formation enthalpies by 0.07 eV per atom and volumes by 1% on average. Its competing phases and elements may have used any of our builds. Put on one zero, their energies agreed within 0.13 meV per atom in nine of ten, but about one magnetic run in fifty ended in another state."}, "notes": ["A learned potential took the relaxation's first steps, and DFT finished it. No distortion of lower symmetry was looked for, except any that an order of spins or orbitals brings, so the crystal may be unstable against one.", "The hull is built from a list of measured and predicted phases of these elements, in the same method. Most of those were relaxed by a learned potential and then loosely by DFT, which in a few left the potential's cell as it was.", "In our tests the cohesive energies of 22 transition metals missed by 0.4 eV per atom on average, and a compound carries its elements' errors in proportion.", "A label such as O1 counts that element's sites, in the structure's order.", "The formation energy is relative to hcp Y (ferromagnetic in r²SCAN, unlike the real metal; the moments lower that metal by about 40 meV per Y atom), hcp Ru and O₂ molecules.", "Our list of phases has no other structure of this formula, so none was compared.", "The calculation leaves out spin–orbit coupling, which is strong on Ru, and can change or remove the moments, and with them the order and any gap.", "r²SCAN can choose the wrong magnetic order, or give one to a crystal that really has none."], "caution": "Some of these results are doubtful; see the notes after them.", "structure": {"cell": {"a": 9.736, "c": 9.324}, "sites": [["Y", "18f", 0.0433, 0.2555, 0.6446], ["Ru", "3a", 0, 0, 0], ["O", "18f", 0.0328, 0.2241, 0.401], ["O", "18f", 0.0406, 0.1848, 0.889]], "relaxed_in": "r²SCAN", "before_relaxation": {"source": "a calculated one from the Alexandria database", "space_group": "R-3", "cell": {"a": 9.834, "c": 9.413}, "sites": [["Y", "18f", 0.0429, 0.2554, 0.6442], ["Ru", "3a", 0, 0, 0], ["O", "18f", 0.0328, 0.2237, 0.4009], ["O", "18f", 0.0393, 0.1855, 0.8884]]}}, "values": {"formation_energy_eV_per_atom": -3.278, "energy_above_hull_meV_per_atom": 14, "cohesive_energy_eV_per_atom": 6.7, "band_gap_eV": 0.08, "gap_is_direct": false, "least_direct_gap_eV": 0.13, "density_g_per_cm3": 5.38, "volume_Å3_per_atom": 13.43, "magnetic_order": "ferromagnetic", "kind_of_order_is_decided_in_this_method": false, "net_moment_μB_per_formula_unit": 2.0, "dimensions_of_bonding": 3, "is_polar": false, "nearest_neighbours_Å": {"Ru–O": 1.94, "Y–O": 2.18}, "neighbours": {"Y": "7 O at 2.18 to 2.63 Å", "Ru": "6 O at 1.94 Å [RuO₆ octahedron, angles 86 to 94°]", "O1": "4 Y at 2.18 to 2.29 Å", "O2": "1 Ru at 1.94 Å and 3 Y (1 at 2.38, 1 at 2.42 and 1 at 2.63 Å)"}, "shortest_distances_of_other_pairs_Å": {"Y–Y": 3.55, "Y–Ru": 3.57}, "lowest_mixture_of_other_formulas": [{"formula": "Y3RuO7", "space_group": "Cmcm", "share_of_atoms": 0.579, "formation_energy_eV_per_atom": -3.045, "structure_is_by_analogy": true}, {"formula": "Y2O3", "space_group": "Ia-3", "share_of_atoms": 0.395, "formation_energy_eV_per_atom": -3.871, "structure_is_from": "the Materials Project"}, {"formula": "O2", "space_group": "C2/m", "share_of_atoms": 0.026, "formation_energy_eV_per_atom": -0.028, "structure_is_from": "the Materials Project"}], "energy_above_that_mixture_meV_per_atom": 14}, "notes_on_the_results": {"notes": ["Through its 7 O, Y shares edges with 8 Y and 1 Ru, and corners with 2 Y and 1 Ru. Through its 6 O, Ru shares edges with 6 Y, and corners with 6 Y.", "The relaxed crystal is itself among the listed phases, one from Alexandria.", "The magnetic order is undecided, since the lowest states are too close to rank with confidence.", "A distortion to a lower symmetry strains the crystal by up to 0.7% and shifts atoms by up to 0.04 Å, which is averaged out in the structure that is given. Before that averaging, Ru has 6 O (2 at 1.91, 2 at 1.92 and 2 at 1.98 Å).", "The band gap is indirect, from a point near k = (0.56, 0.19, 0.14) to a point near k = (0.31, −0.01, 0.36). Both edges of the gap belong to the majority spin. The least direct gap within one spin lies at a point near k = (0.59, −0.13, 0.33). Here k is in the reciprocal axes of the conventional cell.", "Without a U, the gap in r²SCAN of a compound with moments on an open d shell can be several times too narrow."]}, "run_times": {"relaxation_and_ground_state": ["The learned potential PET-MAD, first guess at the structure, which DFT may not use (19 atoms): 14 s on 4 vCPUs (AMD EPYC).", "r²SCAN single point, 5 runs (19 atoms): from 11 s (5×5×5 k-mesh, light settings) to 47 s (432 k-points, spin-polarised) on 4 vCPUs, summing to 97 s.", "r²SCAN single point, 16 runs (spin-polarised): from 11 s (19 atoms, 5×5×5 k-mesh, light settings) to 2.4 min (38 atoms, 216 k-points) on 16 vCPUs, summing to 14 min.", "r²SCAN single point (76 atoms, 32 k-points, spin-polarised, light settings): 8 s on one H100 GPU.", "r²SCAN relaxation (19 atoms, 160 k-points, spin-polarised, 5 steps): 3.2 min on 4 vCPUs (AMD EPYC 7R43).", "r²SCAN relaxation, 3 runs (spin-polarised): from 61 s (19 atoms, 392 k-points, 2 steps) to 5.9 min (38 atoms, 80 k-points, 9 steps) on 16 vCPUs (AMD EPYC), summing to 8.3 min.", "r²SCAN relaxation (38 atoms, 100 k-points, spin-polarised, 8 steps): 9 s on one H100 GPU.", "r²SCAN single point with band energies, 2 runs (19 atoms, 392 k-points, spin-polarised): 51 s (bands at 45 k-points) and 77 s (bands at 508 k-points) on 16 vCPUs (AMD EPYC).", "Together these used 6.8 vCPU-hours and 17 s of an H100."]}}